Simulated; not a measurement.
{"step": "dmpd* + O* → CH3C(CH2)CC(CH2)CH3* + OH*", "abbreviations": {"dmpd": "2,4-dimethylpentadienyl, C7H11"}, "face": "Ru(10-11)", "about": "Part of a network of reactions for the thermal atomic layer deposition of Ru on itself. The slab was cut from the crystal at rev-vdW-DF2's lattice (a = 2.711, c = 4.276 Å), and is 6.5 Å thick, with its lowest 50% of atoms held. In rev-vdW-DF2 its surface energy is 10% above that of the lowest face that was tried, (0001). In rev-vdW-DF2's tests of this slab with Cl, CO and an adatom, a finer k-mesh than the energies' moved an energy of adsorption by up to 0.02 eV (1.0%), a wider cell (where the site was the same) by 0.008 eV (0.4%), and more held layers by 0.09 eV (4.8%), where the percentages are of those energies' mean size.", "method": "Plane-wave PAW DFT in our DFT code. rev-vdW-DF2 made the structures and vibrations, from starts that learned potentials proposed, and r²SCAN+rVV10, optB88-vdW and RPBE are single points on those structures. optB88-vdW is close kin to rev-vdW-DF2, so their agreement shows little, and RPBE has no dispersion, so it binds large fragments too weakly. A star marks what is adsorbed. Each fragment is alone in its cell on a clean face, where a film that grows is crowded and rough. Energies are electronic, with no zero-point energy unless they say so. The slab is Ru56, with its lowest 28 atoms held, in a cell of 0.93 nm² by 25 Å, with a dipole correction. Its k-mesh is 2×2 shifted for structures and 3×3 for energies, which are extrapolated from a Gaussian smearing of 0.2 eV. Each energy had a search for lower electronic states. rev-vdW-DF2's also tested for a magnet, and the other methods have spin only where it found one. Wavenumbers are with the slab held still, so by the reduced mass the stretch of a bond to one of its atoms is too low, by up to about half where that atom is much the lighter. Reactants and products are each at their lowest found, and apart, from runs that aren't among those timed here. Atoms count as bonded within 1.22 times the sum of their covalent radii plus 0.1 Å, and hollows of different stacking aren't told apart.", "search": "The learned potential PET-MAD began 18 scans and 40 guesses with the bonds half made, and refined the lowest, which it also tried at 24 other places. Another learned potential climbed from 32 copies of the lowest tops. DFT tried 4 of the lowest paths, and a lower one may exist. Moves between sites and conformers are taken to be faster than the step. One calculator jumped between all these structures, which is the likely cause of any warning on its trajectory's energy.", "known_errors": ["Against 15 barriers of small molecules on Ru, Rh, Ir and NiAl, derived from measurements (three are those of functionals that match molecular beams, one of them RPBE), the mean absolute error was 0.41 eV (46% of the mean size) in rev-vdW-DF2, 0.50 (55%) in r²SCAN+rVV10, 0.35 (39%) in optB88-vdW and 0.16 (18%) in RPBE. On average rev-vdW-DF2 put the 7 from the gas 0.56 eV (77%) too low, the 5 splittings on the surface 0.29 eV (31%) too low and the 3 recombinations 0.28 eV (22%) too high. In rev-vdW-DF2, 29 differences between them of over 0.2 eV (0.87 on average) were 58% off, and 86% had the right sign. So rev-vdW-DF2 missed our pass mark (0.2 eV and 25%, with differences under 50% off and 85% right in sign). RPBE met it. Trends between faces are barely tested. No measured case had a halogen, a precursor or a large ligand, or was on Mo or a silicide.", "A random 162 steps were searched again on PET-MAD alone, about three times as hard and from another seed. In rev-vdW-DF2 its top was over 0.1 eV lower (about 14% of a typical barrier) in 24, and that much higher in 11. Only 10 of the lower ones were converged saddles that lead to the products, and those were at most 0.5 eV lower.", "As a test of the program alone, VASP made r²SCAN+rVV10 single points on the same structures for 1099 steps of smaller fragments without spin. Its barriers differed from our DFT code's by a mean 0.004 eV (0.6% of their mean size), and by at most 0.03."], "outcome": "The top is a saddle that was converged on DFT's forces, with a negative curvature along its mode. DFT relaxations from its two sides gave the structures before and after it. Those could stop at 0.05 eV/Å, so either may be a shelf and no true minimum.", "top_above_the_reactants_eV": {"rev-vdW-DF2": 1.39, "r²SCAN+rVV10": 1.48, "optB88-vdW": 1.41, "RPBE": 1.43, "range": "0.09 eV, 6% of their mean size (0.09 eV without RPBE)"}, "reaction_energy_eV": {"rev-vdW-DF2": 0.18, "r²SCAN+rVV10": 0.16, "optB88-vdW": 0.16, "RPBE": 0.18, "range": "0.02 eV, 12% of their mean size (0.02 eV without RPBE)", "signs": "agree"}, "rates": {"about": "By transition-state theory, at kT/h over the highest in free energy of the top and the two sides, with no tunnelling, diffusion or count of equivalent paths. Where two fragments meet, a constant is per site, and is to be multiplied by both coverages. The adsorbate's atoms vibrate harmonically on a rigid slab, with imaginary modes and those under 50 cm⁻¹ raised to that, which understates the entropy of what is loosely bound.", "°C": [200, 300, 400], "forward": {"rev-vdW-DF2_zero_point_change_to_the_top_eV": -0.15, "rev-vdW-DF2_prefactor_over_the_top_at_300_°C_per_s": "1.2e+13", "log10_rate_constant_per_s": {"rev-vdW-DF2": [-0.3, 2.1, 3.8], "r²SCAN+rVV10": [-1.2, 1.3, 3.2], "optB88-vdW": [-0.4, 2.0, 3.7], "RPBE": [-0.7, 1.8, 3.5], "range": [0.9, 0.8, 0.6], "range_without_RPBE": [0.9, 0.8, 0.6]}}, "backward": {"rev-vdW-DF2_zero_point_change_to_the_top_eV": -0.12, "rev-vdW-DF2_prefactor_over_the_top_at_300_°C_per_s": "3.2e+12", "log10_rate_constant_per_s": {"rev-vdW-DF2": [0.9, 2.9, 4.3], "r²SCAN+rVV10": [-0.3, 2.0, 3.5], "optB88-vdW": [0.5, 2.6, 4.1], "RPBE": [0.4, 2.5, 4.0], "range": [1.2, 0.9, 0.8], "range_without_RPBE": [1.2, 0.9, 0.8]}}}, "in_rev-vdW-DF2": {"apart": {"dmpd*": "C to 2 Ru (×3); H to 1 Ru (×3); C to 1 Ru (×2)", "O*": "O to 3 Ru", "CH3C(CH2)CC(CH2)CH3*": "C to 2 Ru (×3); H to 1 Ru (×2); C to 1 Ru (×2)", "OH*": "O to 3 Ru"}, "along_the_path": {"before": {"eV_against_the_top_on_the_structures_mesh": -1.19, "parting_C9–H10_Å": 1.11, "forming_H10–O19_Å": 2.7, "bonded": "C to 2 Ru (×3); H to 1 Ru; C to 1 Ru (×2); O to 3 Ru"}, "top": {"eV_against_the_top_on_the_structures_mesh": 0.0, "parting_C9–H10_Å": 1.45, "forming_H10–O19_Å": 1.34, "bonded": "C to 2 Ru (×3); H to 1 Ru (×2); C to 1 Ru (×2); O to 2 Ru"}, "after": {"eV_against_the_top_on_the_structures_mesh": -0.79, "parting_C9–H10_Å": 3.68, "forming_H10–O19_Å": 0.97, "bonded": "C to 2 Ru (×3); H to 1 Ru (×2); C to 1 Ru (×2); O to 3 Ru"}}, "at_the_top": {"bonds_to_the_slab_Å": {"C1–Ru(s)": [2.18, 2.34], "H2–Ru(s)": [1.93], "C4–Ru(s)": [2.35], "C9–Ru(s)": [2.12, 2.31], "C11–Ru(s)": [2.2], "C12–Ru(s)": [2.24, 2.26], "H14–Ru(s)": [1.98], "O19–Ru(s)": [2.03, 2.05]}, "own_bonds_Å": {"C1–H2": 1.15, "C1–C4": 1.45, "C4–C5": 1.52, "C4–C9": 1.49, "C9–C11": 1.44, "C11–C12": 1.45, "C12–H14": 1.15, "C11–C15": 1.51}, "bader_charge_e": -1.31, "bader_charges_e": {"C1": -0.23, "C4": -0.08, "C5": 0.02, "C9": -0.36, "C11": -0.06, "C12": -0.25, "C15": 0.03, "O19": -0.92}, "work_function_eV": {"clean": 5.2, "with_it": 4.07}, "d_band_centre_of_the_bonded_atoms_when_clean_eV": -1.38, "largest_move_of_a_slab_atom_Å": 0.17, "wavenumbers_cm-1": "1605i 106 112 119 159 168 180 215 224 247 293 303 327 357 374 428 469 491 507 529 581 688 691 801 844 926 952 967 987 993 1015 1070 1108 1115 1139 1208 1219 1248 1310 1341 1345 1351 1391 1406 1423 1430 1439 2377 2400 2869 2910 2932 2989 3006 3021 3025 3045", "structure_Å": "C1 0.00 0.00 1.73; H2 -1.13 -0.14 1.89; H3 0.31 0.88 2.30; C4 0.81 -1.19 1.85; C5 2.00 -1.16 2.79; H6 2.44 -0.16 2.87; H7 2.79 -1.87 2.48; H8 1.68 -1.48 3.80; C9 0.22 -2.53 1.60; H10 1.16 -3.63 1.57; C11 -0.98 -2.97 2.27; C12 -1.63 -4.20 1.86; H13 -2.54 -4.42 2.44; H14 -0.92 -5.11 1.84; C15 -1.53 -2.28 3.49; H16 -2.62 -2.16 3.41; H17 -1.09 -1.29 3.67; H18 -1.33 -2.90 4.38; O19 1.97 -4.69 1.45; Ru(s) 1.08 0.00 -0.16; Ru(s) -1.62 0.04 0.04; Ru(s) 1.07 -2.68 -0.34; Ru(s) -1.57 -2.72 0.16; Ru(s) -1.59 -5.46 0.01; Ru(s) 1.09 -5.40 -0.27; Ru(s) 3.30 -4.06 0.06"}}, "run_times": ["a search for a fragment's poses with the learned potential PET-MAD (74 atoms): 509 s on 16 vCPUs (Intel Xeon).", "a search for a step's saddles with the learned potential PET-MAD (75 atoms): 1,218 s on 16 vCPUs (AMD EPYC).", "rev-vdW-DF2 search for a saddle and its ends in our DFT code, with the learned potential PET-MAD choosing the steps, 2 runs (75 atoms): 529 to 2,500 s each on 16 vCPUs (AMD EPYC, Intel Xeon).", "rev-vdW-DF2 relaxation of a slab in our DFT code (56 atoms): 27 s on 16 vCPUs (AMD EPYC).", "rev-vdW-DF2 single point on a slab in our DFT code, with a search for lower electronic states, 3 runs (56 to 75 atoms): 19 to 386 s each on 16 vCPUs (AMD EPYC).", "r²SCAN+rVV10 single point on a slab in our DFT code, with a search for lower electronic states, 2 runs (56 to 75 atoms): 107 to 131 s each on 16 vCPUs (AMD EPYC).", "optB88-vdW single point on a slab in our DFT code, with a search for lower electronic states, 2 runs (56 to 75 atoms): 68 to 79 s each on 16 vCPUs (AMD EPYC, Intel Xeon).", "RPBE single point on a slab in our DFT code, with a search for lower electronic states, 2 runs (56 to 75 atoms): 29 to 124 s each on 16 vCPUs (AMD EPYC, Intel Xeon).", "searches for saddles and their ends with a learned potential, and not DFT (75 atoms): 15 s on one shared H100.", "rev-vdW-DF2 force constants of an adsorbate by finite differences in our DFT code, 4 runs (75 atoms): 312 to 647 s each on 16 vCPUs (AMD EPYC, Intel Xeon)."]}